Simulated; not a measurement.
{"formula": "Fe2P", "space_group": "P-62m", "property": "the elastic constants, and the bulk, shear and Young's moduli", "method": {"name": "small strains, starting from the crystal as relaxed in RPBE", "program": "our DFT code", "run_in": "RPBE", "as_run": ["Our DFT code strained the relaxed crystal, in RPBE."], "in_general": "The cell is strained slightly along each independent direction, its atoms are relaxed, and the elastic constants are read from the stresses, in the ground state's own method and magnetic order. The moduli are Hill's means for a dense polycrystal at 0 K. They say how a perfect crystal gives at first, and nothing of when it yields or breaks. Our DFT code, VASP or ABINIT gives the forces and stresses, and our own scripts fit the constants to them. Outside our DFT code they also relax the atoms, and they correct VASP's stress for its cutoff."}, "notes": ["Our DFT code strained the relaxed crystal, in RPBE."], "values": {"bulk_modulus_in_GPa": 206, "shear_modulus_in_GPa": 94, "Young's_modulus_in_GPa": 244}, "structure": {"cell": {"a": 5.848, "c": 3.45}, "sites": [["Fe", "3f", 0.4093, 0, 0], ["Fe", "3g", 0.7427, 0, 0.5], ["P", "1a", 0, 0, 0], ["P", "2d", "1/3", "2/3", 0.5]], "relaxed_in": "RPBE", "starting_structure": "a measured one from the Crystallography Open Database"}, "notes_on_the_results": {"notes": ["Elastic constants in GPa (atoms relaxed under strains of about 2%, x along a and y in the plane of a and b): C₁₁ = 334, C₁₂ = 142, C₁₃ = 153, C₃₃ = 297, C₄₄ = 101.", "A polycrystal, by Hill's mean: bulk modulus 206 GPa, shear modulus 93.8 GPa, Young's modulus 244 GPa, Poisson's ratio 0.30."]}, "run_times": {"this_calculation": ["Our DFT code, RPBE relaxation in a fixed cell for the elastic constants, 5 runs (9 atoms, 2,880 k-points, spin-polarised): from 65 s (3 steps) to 12 min (5 steps) on 16 vCPUs, summing to 26 min."]}}